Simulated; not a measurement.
{"formula": "TiSi2", "space_group": "Fddd", "property": "vacancy", "of": {"defect": "Si vacancy", "charge": 0}, "method": {"name": "r²SCAN supercell, relaxed in a fixed cell", "program": "dft", "known_error": "In 25 pure metals the vacancy's energy was 0.3 eV from the measured one on average and up to 1.1 eV off; no alloy or metallic compound was checked, and of magnetic compounds only two oxides, whose O vacancies were 0.3 and 0.9 eV too high."}, "notes": ["It is in a supercell of 48 atoms that repeats every 9.5 Å.", "The remaining notes are on the crystal's structure and ground state.", "A real form can lie above another if it is made at high pressure or temperature. DFT can also misrank two forms, as r²SCAN puts rutile above anatase, and hcp Co above bcc."], "caution": "Some of these results are doubtful; see the notes after them.", "structure": {"origin_choice": 2, "cell": {"a": 4.779, "b": 8.24, "c": 8.514}, "sites": [["Ti", "8a", 0.125, 0.125, 0.125], ["Si", "16f", 0.125, 0.4624, 0.125]], "relaxed_in": "r²SCAN", "starting_structure": "a measured one from the Crystallography Open Database"}, "values": {"formation_energy_with_its_atom_put_in_its_element_eV": 2.48, "the_same_with_no_atom_moved_eV": 2.58, "element_as": "Si (space group Fd-3m)", "change_of_net_moment_muB": 0.0}, "ground_state": {"method": "r²SCAN", "program": "dft", "energy_above_hull_meV_per_atom": 23, "magnetic_order": "none"}, "notes_on_the_results": {"notes": ["Relaxing moves the nearest atoms: 5 Si by 0.04 Å inwards on average; 5 Ti by under 0.01 Å on average.", "A learned potential (PET-OMat) gave DFT its first guess, and found no other low minimum by pushing the atoms around this vacancy.", "The crystal lies above a mixture that has elemental Si, so Si's chemical potential in it may be above the element's, which would raise the energy by as much.", "The remaining notes are on the crystal's structure and ground state.", "The crystal lies 23 meV per atom above another structure of this formula, one from the Materials Project in space group Cmcm."]}, "run_times": {"this_property": ["The learned potential PET-OMat, relaxations of a supercell with a vacancy (47 atoms, 1 defect position): 26 s on 16 vCPUs (AMD EPYC).", "r²SCAN relaxation in a fixed cell, 2 runs (3×3×3 k-mesh, 4 steps): 2.1 min (47 atoms) and 2.6 min (48 atoms) on 16 vCPUs.", "r²SCAN single point, 4 runs (47 atoms): from 22 s (3×3×3 k-mesh) to 3.8 min (6×6×6 k-mesh) on 16 vCPUs (Intel Xeon), summing to 7.7 min.", "r²SCAN single point, 2 runs (6 atoms): 4 s (6×6×6 k-mesh) and 16 s (12×12×12 k-mesh) on 4 vCPUs (Intel Xeon).", "Together these used 3.4 vCPU-hours.", "Its runs, timed or not, include those on the perfect crystal, but not any shared ones behind its element's energy."]}}